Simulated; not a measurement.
{"series": "A free film of polar orthorhombic (Pca2₁) ZrO2 with (001) faces, in a 1×2 cell, at its crystal's own lattice, with 1 × (O²⁻ added on the polarisation's positive face and O²⁻ taken off on its negative one) in the cell", "what_changes": "the thickness", "about": "These values are gathered from the members' own records, and the series may have further members that aren't given here. A pair of members is compared in the methods that have both. The methods disagree on it if two put it in opposite orders, each by more than any stated margin, and it's otherwise too close to tell if one is within that margin. Signs are counted likewise. A percentage is null where the mean size is within the margin. Agreement between methods doesn't show that they're right.", "quantities": [{"quantity": "the mean surface energy of its two faces, in J/m²", "methods_and_checks": ["Single points, in VASP unless another code is named, on r²SCAN+rVV10 structures that the learned potential PET-MAD searched, at 0 K with static nuclei. One-shot HSE06 is HSE06's energy and levels on r²SCAN+rVV10's orbitals, without self-consistency. It hasn't been checked against measurements. A search with twice the effort, from another seed, found a lower form, by over 0.02 J/m², in 3 of 34 films with an ending or moved ions that keep their phase. The largest gain was 0.09 J/m², or 8% of their mean surface energy. The records give the forms so found, but a film with no such start may have missed as much."], "members": [{"member": "2 layers", "note": "It has left its phase, as it was cut."}, {"member": "3 layers", "note": "A film that we count as having left this phase is 0.46 J/m² lower in r²SCAN+rVV10. Any faces with which it leaves its phase are passed over, so its faces needn't be those that it has at other thicknesses. The bare film that its change counts from is only metastable, 0.75 J/m² over one that has left the phase, in r²SCAN+rVV10.", "r²SCAN+rVV10": 2.129, "r²SCAN": 1.884, "PBEsol": 1.765, "LDA": 2.03, "one-shot HSE06": 1.755, "HSE06": 1.752}, {"member": "4 layers", "note": "A film that we count as having left this phase is 0.37 J/m² lower in r²SCAN+rVV10. Any faces with which it leaves its phase are passed over, so its faces needn't be those that it has at other thicknesses.", "r²SCAN+rVV10": 2.079, "r²SCAN": 1.838, "PBEsol": 1.729, "LDA": 1.991, "one-shot HSE06": 1.716, "HSE06": 1.715}, {"member": "6 layers", "note": "A film that we count as having left this phase is 0.17 J/m² lower in r²SCAN+rVV10. Any faces with which it leaves its phase are passed over, so its faces needn't be those that it has at other thicknesses.", "r²SCAN+rVV10": 2.108, "r²SCAN": 1.848, "PBEsol": 1.742, "LDA": 2.039, "one-shot HSE06": 1.71, "HSE06": 1.709}, {"member": "8 layers", "r²SCAN+rVV10": 2.115, "r²SCAN": 1.854, "PBEsol": 1.75, "LDA": 2.048, "one-shot HSE06": 1.72}, {"member": "12 layers", "r²SCAN+rVV10": 2.117, "r²SCAN": 1.858, "PBEsol": 1.751, "LDA": 2.049, "one-shot HSE06": 1.728}], "agreement": {"margin": 0.02, "all methods": {"on_each_member's_sign": {"agree": 5, "disagree": 0}, "on_each_pair's_order": {"agree": 1, "disagree": 0, "too_close_to_tell": 9}}, "r²SCAN against r²SCAN+rVV10": {"on_each_member's_sign": {"agree": 5, "disagree": 0}, "on_each_pair's_order": {"agree": 2, "disagree": 0, "too_close_to_tell": 8}, "mean_difference": -0.253, "mean_absolute_difference_as_percent_of_the_mean_size": 12.0, "mean_absolute_difference_in_changes_between_members_as_percent_of_their_mean_size": 50.5}, "PBEsol against r²SCAN+rVV10": {"on_each_member's_sign": {"agree": 5, "disagree": 0}, "on_each_pair's_order": {"agree": 4, "disagree": 0, "too_close_to_tell": 6}, "mean_difference": -0.362, "mean_absolute_difference_as_percent_of_the_mean_size": 17.2, "mean_absolute_difference_in_changes_between_members_as_percent_of_their_mean_size": 31.2}, "LDA against r²SCAN+rVV10": {"on_each_member's_sign": {"agree": 5, "disagree": 0}, "on_each_pair's_order": {"agree": 4, "disagree": 0, "too_close_to_tell": 6}, "mean_difference": -0.0782, "mean_absolute_difference_as_percent_of_the_mean_size": 3.7, "mean_absolute_difference_in_changes_between_members_as_percent_of_their_mean_size": 77.1}, "one-shot HSE06 against r²SCAN+rVV10": {"on_each_member's_sign": {"agree": 5, "disagree": 0}, "on_each_pair's_order": {"agree": 2, "disagree": 0, "too_close_to_tell": 8}, "mean_difference": -0.384, "mean_absolute_difference_as_percent_of_the_mean_size": 18.2, "mean_absolute_difference_in_changes_between_members_as_percent_of_their_mean_size": 83.5}, "HSE06 against r²SCAN+rVV10": {"on_each_member's_sign": {"agree": 3, "disagree": 0}, "on_each_pair's_order": {"agree": 2, "disagree": 0, "too_close_to_tell": 1}, "mean_difference": -0.38, "mean_absolute_difference_as_percent_of_the_mean_size": 18.0, "mean_absolute_difference_in_changes_between_members_as_percent_of_their_mean_size": 70.0}}}, {"quantity": "the film's energy over the compound's usual crystal, in meV per cation", "methods_and_checks": ["Single points, in VASP unless another code is named, on r²SCAN+rVV10 structures that the learned potential PET-MAD searched, at 0 K with static nuclei. One-shot HSE06 is HSE06's energy and levels on r²SCAN+rVV10's orbitals, without self-consistency. It hasn't been checked against measurements. A search with twice the effort, from another seed, found a lower form, by over 0.02 J/m², in 3 of 34 films with an ending or moved ions that keep their phase. The largest gain was 0.09 J/m², or 8% of their mean surface energy. The records give the forms so found, but a film with no such start may have missed as much."], "members": [{"member": "2 layers", "note": "It has left its phase, as it was cut.", "r²SCAN+rVV10": 1193.6, "r²SCAN": 1021.2, "PBEsol": 943.9, "LDA": 1134.7, "one-shot HSE06": 917.5, "HSE06": 917.7}, {"member": "3 layers", "note": "A film that we count as having left this phase is 0.46 J/m² lower in r²SCAN+rVV10. Any faces with which it leaves its phase are passed over, so its faces needn't be those that it has at other thicknesses. The bare film that its change counts from is only metastable, 0.75 J/m² over one that has left the phase, in r²SCAN+rVV10.", "r²SCAN+rVV10": 1217.0, "r²SCAN": 1096.4, "PBEsol": 1032.3, "LDA": 1167.7, "one-shot HSE06": 1036.9, "HSE06": 1035.8}, {"member": "4 layers", "note": "A film that we count as having left this phase is 0.37 J/m² lower in r²SCAN+rVV10. Any faces with which it leaves its phase are passed over, so its faces needn't be those that it has at other thicknesses.", "r²SCAN+rVV10": 900.6, "r²SCAN": 815.4, "PBEsol": 772.4, "LDA": 869.4, "one-shot HSE06": 777.2, "HSE06": 777.1}, {"member": "6 layers", "note": "A film that we count as having left this phase is 0.17 J/m² lower in r²SCAN+rVV10. Any faces with which it leaves its phase are passed over, so its faces needn't be those that it has at other thicknesses.", "r²SCAN+rVV10": 620.1, "r²SCAN": 563.1, "PBEsol": 536.0, "LDA": 606.2, "one-shot HSE06": 537.1, "HSE06": 537.4}, {"member": "8 layers", "r²SCAN+rVV10": 475.2, "r²SCAN": 436.1, "PBEsol": 416.7, "LDA": 466.7, "one-shot HSE06": 420.6}, {"member": "12 layers", "r²SCAN+rVV10": 328.7, "r²SCAN": 308.0, "PBEsol": 295.4, "LDA": 324.6, "one-shot HSE06": 302.3}], "agreement": {"margin": 3.0, "all methods": {"on_each_member's_sign": {"agree": 6, "disagree": 0}, "on_each_pair's_order": {"agree": 15, "disagree": 0}}, "r²SCAN against r²SCAN+rVV10": {"on_each_member's_sign": {"agree": 6, "disagree": 0}, "on_each_pair's_order": {"agree": 15, "disagree": 0}, "mean_difference": -82.5, "mean_absolute_difference_as_percent_of_the_mean_size": 10.5, "mean_absolute_difference_in_changes_between_members_as_percent_of_their_mean_size": 15.0}, "PBEsol against r²SCAN+rVV10": {"on_each_member's_sign": {"agree": 6, "disagree": 0}, "on_each_pair's_order": {"agree": 15, "disagree": 0}, "mean_difference": -123.0, "mean_absolute_difference_as_percent_of_the_mean_size": 15.6, "mean_absolute_difference_in_changes_between_members_as_percent_of_their_mean_size": 21.9}, "LDA against r²SCAN+rVV10": {"on_each_member's_sign": {"agree": 6, "disagree": 0}, "on_each_pair's_order": {"agree": 15, "disagree": 0}, "mean_difference": -27.6, "mean_absolute_difference_as_percent_of_the_mean_size": 3.5, "mean_absolute_difference_in_changes_between_members_as_percent_of_their_mean_size": 6.0}, "one-shot HSE06 against r²SCAN+rVV10": {"on_each_member's_sign": {"agree": 6, "disagree": 0}, "on_each_pair's_order": {"agree": 15, "disagree": 0}, "mean_difference": -124.0, "mean_absolute_difference_as_percent_of_the_mean_size": 15.7, "mean_absolute_difference_in_changes_between_members_as_percent_of_their_mean_size": 24.2}, "HSE06 against r²SCAN+rVV10": {"on_each_member's_sign": {"agree": 4, "disagree": 0}, "on_each_pair's_order": {"agree": 6, "disagree": 0}, "mean_difference": -166.0, "mean_absolute_difference_as_percent_of_the_mean_size": 16.9, "mean_absolute_difference_in_changes_between_members_as_percent_of_their_mean_size": 30.6}}}, {"quantity": "the film's gap, in eV", "methods_and_checks": ["Single points, in VASP unless another code is named, on r²SCAN+rVV10 structures that the learned potential PET-MAD searched, at 0 K with static nuclei. One-shot HSE06 is HSE06's energy and levels on r²SCAN+rVV10's orbitals, without self-consistency. The crystals' ionisation energies in HSE06, one-shot or self-consistent, against 9 from photoemission on oxides and GaN: 7% off on average (our mark is 10%), and 3 are too large in size; the changes between them are 71% off (mark 50%), and 24 of 27 go the right way. This missed our marks. A search with twice the effort, from another seed, found a lower form, by over 0.02 J/m², in 3 of 34 films with an ending or moved ions that keep their phase. The largest gain was 0.09 J/m², or 8% of their mean surface energy. The records give the forms so found, but a film with no such start may have missed as much. One-shot gaps are wider than self-consistent ones by 10% in TiO2, 32% in CeO2, and within 5% of them in our other compounds that had both."], "members": [{"member": "2 layers", "note": "It has left its phase, as it was cut.", "r²SCAN+rVV10": 4.25, "one-shot HSE06": 5.42, "HSE06": 5.32}, {"member": "3 layers", "note": "A film that we count as having left this phase is 0.46 J/m² lower in r²SCAN+rVV10. Any faces with which it leaves its phase are passed over, so its faces needn't be those that it has at other thicknesses. The bare film that its change counts from is only metastable, 0.75 J/m² over one that has left the phase, in r²SCAN+rVV10.", "r²SCAN+rVV10": 3.36, "one-shot HSE06": 4.56, "HSE06": 4.45}, {"member": "4 layers", "note": "A film that we count as having left this phase is 0.37 J/m² lower in r²SCAN+rVV10. Any faces with which it leaves its phase are passed over, so its faces needn't be those that it has at other thicknesses.", "r²SCAN+rVV10": 3.47, "one-shot HSE06": 4.66, "HSE06": 4.54}, {"member": "6 layers", "note": "A film that we count as having left this phase is 0.17 J/m² lower in r²SCAN+rVV10. Any faces with which it leaves its phase are passed over, so its faces needn't be those that it has at other thicknesses.", "r²SCAN+rVV10": 3.86, "one-shot HSE06": 5.04, "HSE06": 4.95}, {"member": "8 layers", "r²SCAN+rVV10": 3.84, "one-shot HSE06": 5.03}, {"member": "12 layers", "r²SCAN+rVV10": 3.84, "one-shot HSE06": 5.02}], "agreement": {"margin": 0.05, "all methods": {"on_each_member's_sign": {"agree": 6, "disagree": 0}, "on_each_pair's_order": {"agree": 12, "disagree": 0, "too_close_to_tell": 3}}, "one-shot HSE06 against r²SCAN+rVV10": {"on_each_member's_sign": {"agree": 6, "disagree": 0}, "on_each_pair's_order": {"agree": 12, "disagree": 0, "too_close_to_tell": 3}, "mean_difference": 1.18, "mean_absolute_difference_as_percent_of_the_mean_size": 31.4, "mean_absolute_difference_in_changes_between_members_as_percent_of_their_mean_size": 3.4}, "HSE06 against r²SCAN+rVV10": {"on_each_member's_sign": {"agree": 4, "disagree": 0}, "on_each_pair's_order": {"agree": 6, "disagree": 0}, "mean_difference": 1.08, "mean_absolute_difference_as_percent_of_the_mean_size": 28.9, "mean_absolute_difference_in_changes_between_members_as_percent_of_their_mean_size": 2.6}}}, {"quantity": "the crystal's ionisation energy through the film's faces, as their mean, in eV", "methods_and_checks": ["Single points, in VASP unless another code is named, on r²SCAN+rVV10 structures that the learned potential PET-MAD searched, at 0 K with static nuclei. One-shot HSE06 is HSE06's energy and levels on r²SCAN+rVV10's orbitals, without self-consistency. The crystals' ionisation energies in HSE06, one-shot or self-consistent, against 9 from photoemission on oxides and GaN: 7% off on average (our mark is 10%), and 3 are too large in size; the changes between them are 71% off (mark 50%), and 24 of 27 go the right way. This missed our marks. A search with twice the effort, from another seed, found a lower form, by over 0.02 J/m², in 3 of 34 films with an ending or moved ions that keep their phase. The largest gain was 0.09 J/m², or 8% of their mean surface energy. The records give the forms so found, but a film with no such start may have missed as much. One-shot gaps are wider than self-consistent ones by 10% in TiO2, 32% in CeO2, and within 5% of them in our other compounds that had both."], "members": [{"member": "2 layers", "note": "It has left its phase, as it was cut."}, {"member": "3 layers", "note": "A film that we count as having left this phase is 0.46 J/m² lower in r²SCAN+rVV10. Any faces with which it leaves its phase are passed over, so its faces needn't be those that it has at other thicknesses. The bare film that its change counts from is only metastable, 0.75 J/m² over one that has left the phase, in r²SCAN+rVV10.", "r²SCAN+rVV10": 7.98, "one-shot HSE06": 8.73, "HSE06": 8.76}, {"member": "4 layers", "note": "A film that we count as having left this phase is 0.37 J/m² lower in r²SCAN+rVV10. Any faces with which it leaves its phase are passed over, so its faces needn't be those that it has at other thicknesses.", "r²SCAN+rVV10": 7.74, "one-shot HSE06": 8.49, "HSE06": 8.5}, {"member": "6 layers", "note": "A film that we count as having left this phase is 0.17 J/m² lower in r²SCAN+rVV10. Any faces with which it leaves its phase are passed over, so its faces needn't be those that it has at other thicknesses.", "r²SCAN+rVV10": 7.68, "one-shot HSE06": 8.43, "HSE06": 8.45}, {"member": "8 layers", "r²SCAN+rVV10": 7.62, "one-shot HSE06": 8.37}, {"member": "12 layers", "r²SCAN+rVV10": 7.54, "one-shot HSE06": 8.29}], "agreement": {"margin": 0.05, "all methods": {"on_each_member's_sign": {"agree": 5, "disagree": 0}, "on_each_pair's_order": {"agree": 9, "disagree": 0, "too_close_to_tell": 1}}, "one-shot HSE06 against r²SCAN+rVV10": {"on_each_member's_sign": {"agree": 5, "disagree": 0}, "on_each_pair's_order": {"agree": 10, "disagree": 0}, "mean_difference": 0.75, "mean_absolute_difference_as_percent_of_the_mean_size": 9.7, "mean_absolute_difference_in_changes_between_members_as_percent_of_their_mean_size": 0.0}, "HSE06 against r²SCAN+rVV10": {"on_each_member's_sign": {"agree": 3, "disagree": 0}, "on_each_pair's_order": {"agree": 2, "disagree": 0, "too_close_to_tell": 1}, "mean_difference": 0.77, "mean_absolute_difference_as_percent_of_the_mean_size": 9.9, "mean_absolute_difference_in_changes_between_members_as_percent_of_their_mean_size": 6.7}}}, {"quantity": "the mean surface stress, in N/m", "methods_and_checks": ["Single points, in VASP unless another code is named, on r²SCAN+rVV10 structures that the learned potential PET-MAD searched, at 0 K with static nuclei. One-shot HSE06 is HSE06's energy and levels on r²SCAN+rVV10's orbitals, without self-consistency. It hasn't been checked against measurements. A search with twice the effort, from another seed, found a lower form, by over 0.02 J/m², in 3 of 34 films with an ending or moved ions that keep their phase. The largest gain was 0.09 J/m², or 8% of their mean surface energy. The records give the forms so found, but a film with no such start may have missed as much."], "members": [{"member": "2 layers", "note": "It has left its phase, as it was cut."}, {"member": "3 layers", "note": "A film that we count as having left this phase is 0.46 J/m² lower in r²SCAN+rVV10. Any faces with which it leaves its phase are passed over, so its faces needn't be those that it has at other thicknesses. The bare film that its change counts from is only metastable, 0.75 J/m² over one that has left the phase, in r²SCAN+rVV10.", "r²SCAN+rVV10": 0.25}, {"member": "4 layers", "note": "A film that we count as having left this phase is 0.37 J/m² lower in r²SCAN+rVV10. Any faces with which it leaves its phase are passed over, so its faces needn't be those that it has at other thicknesses.", "r²SCAN+rVV10": 0.53}, {"member": "6 layers", "note": "A film that we count as having left this phase is 0.17 J/m² lower in r²SCAN+rVV10. Any faces with which it leaves its phase are passed over, so its faces needn't be those that it has at other thicknesses.", "r²SCAN+rVV10": 0.77}, {"member": "8 layers", "r²SCAN+rVV10": 0.99}, {"member": "12 layers", "r²SCAN+rVV10": 1.11}]}, {"quantity": "the vacuum's level beside the polarisation's negative face, over that beside its positive one, in eV", "methods_and_checks": ["Single points, in VASP unless another code is named, on r²SCAN+rVV10 structures that the learned potential PET-MAD searched, at 0 K with static nuclei. One-shot HSE06 is HSE06's energy and levels on r²SCAN+rVV10's orbitals, without self-consistency. It hasn't been checked against measurements. A search with twice the effort, from another seed, found a lower form, by over 0.02 J/m², in 3 of 34 films with an ending or moved ions that keep their phase. The largest gain was 0.09 J/m², or 8% of their mean surface energy. The records give the forms so found, but a film with no such start may have missed as much."], "members": [{"member": "2 layers", "note": "It has left its phase, as it was cut.", "r²SCAN+rVV10": 0.0, "r²SCAN": 0.0, "PBEsol": 0.0, "LDA": 0.0}, {"member": "3 layers", "note": "A film that we count as having left this phase is 0.46 J/m² lower in r²SCAN+rVV10. Any faces with which it leaves its phase are passed over, so its faces needn't be those that it has at other thicknesses. The bare film that its change counts from is only metastable, 0.75 J/m² over one that has left the phase, in r²SCAN+rVV10.", "r²SCAN+rVV10": -0.68, "r²SCAN": -0.69, "PBEsol": -0.63, "LDA": -0.63}, {"member": "4 layers", "note": "A film that we count as having left this phase is 0.37 J/m² lower in r²SCAN+rVV10. Any faces with which it leaves its phase are passed over, so its faces needn't be those that it has at other thicknesses.", "r²SCAN+rVV10": 0.26, "r²SCAN": 0.26, "PBEsol": 0.24, "LDA": 0.24}, {"member": "6 layers", "note": "A film that we count as having left this phase is 0.17 J/m² lower in r²SCAN+rVV10. Any faces with which it leaves its phase are passed over, so its faces needn't be those that it has at other thicknesses.", "r²SCAN+rVV10": 0.55, "r²SCAN": 0.55, "PBEsol": 0.51, "LDA": 0.52}, {"member": "8 layers", "r²SCAN+rVV10": 0.43, "r²SCAN": 0.42, "PBEsol": 0.41, "LDA": 0.42}, {"member": "12 layers", "r²SCAN+rVV10": 0.18, "r²SCAN": 0.17, "PBEsol": 0.2, "LDA": 0.22}], "agreement": {"margin": 0.05, "all methods": {"on_each_member's_sign": {"agree": 5, "disagree": 0, "too_close_to_tell": 1}, "on_each_pair's_order": {"agree": 14, "disagree": 0, "too_close_to_tell": 1}}, "r²SCAN against r²SCAN+rVV10": {"on_each_member's_sign": {"agree": 5, "disagree": 0, "too_close_to_tell": 1}, "on_each_pair's_order": {"agree": 15, "disagree": 0}, "mean_difference": -0.005, "mean_absolute_difference_as_percent_of_the_mean_size": 1.4, "mean_absolute_difference_in_changes_between_members_as_percent_of_their_mean_size": 1.2}, "PBEsol against r²SCAN+rVV10": {"on_each_member's_sign": {"agree": 5, "disagree": 0, "too_close_to_tell": 1}, "on_each_pair's_order": {"agree": 14, "disagree": 0, "too_close_to_tell": 1}, "mean_difference": -0.00167, "mean_absolute_difference_as_percent_of_the_mean_size": 7.1, "mean_absolute_difference_in_changes_between_members_as_percent_of_their_mean_size": 7.8}, "LDA against r²SCAN+rVV10": {"on_each_member's_sign": {"agree": 5, "disagree": 0, "too_close_to_tell": 1}, "on_each_pair's_order": {"agree": 14, "disagree": 0, "too_close_to_tell": 1}, "mean_difference": 0.005, "mean_absolute_difference_as_percent_of_the_mean_size": 7.1, "mean_absolute_difference_in_changes_between_members_as_percent_of_their_mean_size": 7.8}}}, {"quantity": "the polar shift in the film's middle, as a percentage of the crystal's", "methods_and_checks": ["Single points, in VASP unless another code is named, on r²SCAN+rVV10 structures that the learned potential PET-MAD searched, at 0 K with static nuclei. One-shot HSE06 is HSE06's energy and levels on r²SCAN+rVV10's orbitals, without self-consistency. It hasn't been checked against measurements. A search with twice the effort, from another seed, found a lower form, by over 0.02 J/m², in 3 of 34 films with an ending or moved ions that keep their phase. The largest gain was 0.09 J/m², or 8% of their mean surface energy. The records give the forms so found, but a film with no such start may have missed as much."], "members": [{"member": "2 layers", "note": "It has left its phase, as it was cut."}, {"member": "3 layers", "note": "A film that we count as having left this phase is 0.46 J/m² lower in r²SCAN+rVV10. Any faces with which it leaves its phase are passed over, so its faces needn't be those that it has at other thicknesses. The bare film that its change counts from is only metastable, 0.75 J/m² over one that has left the phase, in r²SCAN+rVV10.", "r²SCAN+rVV10": 109.0}, {"member": "4 layers", "note": "A film that we count as having left this phase is 0.37 J/m² lower in r²SCAN+rVV10. Any faces with which it leaves its phase are passed over, so its faces needn't be those that it has at other thicknesses.", "r²SCAN+rVV10": 112.0}, {"member": "6 layers", "note": "A film that we count as having left this phase is 0.17 J/m² lower in r²SCAN+rVV10. Any faces with which it leaves its phase are passed over, so its faces needn't be those that it has at other thicknesses.", "r²SCAN+rVV10": 111.0}, {"member": "8 layers", "r²SCAN+rVV10": 110.0}, {"member": "12 layers", "r²SCAN+rVV10": 109.0}]}]}